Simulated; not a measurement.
{"formula": "Tl2HfSe3", "space_group": "P2_1/m", "property": "relaxed structure and formation energy", "method": {"name": "r²SCAN+rVV10", "program": "our DFT code", "known_error": "On compounds with a large volume per atom in our tests, it missed measured formation enthalpies by 0.06 eV per atom and volumes by 1.7% on average. Its competing phases and elements may have used any of our builds. Put on one zero, their energies agreed within 0.13 meV per atom in nine of ten, but about one magnetic run in fifty ended in another state."}, "notes": ["A learned potential took the relaxation's first steps, and DFT finished it. No distortion of lower symmetry was looked for, except any that an order of spins or orbitals brings, so the crystal may be unstable against one.", "The values with spin–orbit coupling rest on a further run, with no atom moved. All the others leave it out. In our tests on six compounds, our DFT code and VASP differed by 0.01 eV per atom on average in the coupling's effect on the formation energy.", "The hull is built from a list of measured and predicted phases of these elements, in the same method. Most of those were relaxed by a learned potential and then loosely by DFT, which in a few left the potential's cell as it was.", "In our tests the cohesive energies of 22 transition metals missed by 0.4 eV per atom on average, and a compound carries its elements' errors in proportion.", "Without spin–orbit coupling, which lowers free atoms of Tl, Pb, Bi and Po, the cohesive energy is too high.", "A label such as Tl1 counts that element's sites, in the structure's order.", "The formation energy is relative to hcp Tl, hcp Hf and trigonal Se.", "Our list of phases has no other structure of this formula, so none was compared.", "Without spin–orbit coupling, a narrow gap in r²SCAN+rVV10 of a compound of Sb, Te, Hg or Tl can be too wide as well as too narrow.", "With spin–orbit coupling a gap in r²SCAN+rVV10 is usually too narrow, so it needn't be nearer the real one than the gap without."], "values": {"formation_energy_eV_per_atom": -1.028, "energy_above_hull_meV_per_atom": 0, "cohesive_energy_eV_per_atom": 4.28, "band_gap_eV": 0.74, "gap_is_direct": false, "least_direct_gap_eV": 0.79, "density_g_per_cm3": 8.22, "volume_Å3_per_atom": 27.76, "magnetic_order": "none", "formation_energy_with_spin_orbit_eV_per_atom": -0.981, "band_gap_with_spin_orbit_eV": 0.61, "least_direct_gap_with_spin_orbit_eV": 0.76, "dimensions_of_bonding": 3, "is_polar": false, "nearest_neighbours_Å": {"Hf–Se": 2.58, "Tl–Se": 3.07}, "neighbours": {"Tl1": "6 Se at 3.09 to 3.47 Å", "Tl2": "6 Se at 3.07 to 3.50 Å", "Hf": "6 Se at 2.58 to 2.78 Å [HfSe₆ octahedron, angles 83 to 96°]", "Se1": "1 Hf at 2.58 Å and 5 Tl (2 at 3.07, 2 at 3.09 and 1 at 3.45 Å)", "Se2": "2 Hf at 2.67 Å (93° apart) and 4 Tl (1 at 3.11, 1 at 3.29 and 2 at 3.50 Å)", "Se3": "3 Hf (2 at 2.72 and 1 at 2.78 Å) and 3 Tl (1 at 3.22 and 2 at 3.47 Å)"}, "shortest_distances_of_other_pairs_Å": {"Tl–Tl": 3.88, "Hf–Hf": 3.88}, "lowest_mixture_of_other_formulas": [{"formula": "Tl4HfSe4", "space_group": "P-1", "share_of_atoms": 0.75, "formation_energy_eV_per_atom": -0.842, "structure_is_from": "the Materials Project"}, {"formula": "HfSe2", "space_group": "P-3m1", "share_of_atoms": 0.25, "formation_energy_eV_per_atom": -1.545, "structure_is_from": "the Materials Project"}], "energy_above_that_mixture_meV_per_atom": -10}, "measured": ["Measured at an unlisted temperature: a = 8.154 Å, b = 3.881 Å, c = 10.622 Å and β = 97.43° (Sankar et al., Dalton Transactions, 2012; COD 7019864). The relaxed volume is 0.1% smaller. In the measured cell, the relaxed fractional coordinates put every atom within 0.01 Å of its measured place.", "Measured: volume 27.78 Å³/atom (296 K, diffraction)."], "structure": {"cell": {"a": 8.146, "b": 3.882, "c": 10.623, "beta": 97.39}, "sites": [["Tl", "2e", 0.0639, 0.25, 0.1587], ["Tl", "2e", 0.7504, 0.25, 0.5038], ["Hf", "2e", 0.4101, 0.25, 0.8345], ["Se", "2e", 0.1307, 0.25, 0.69], ["Se", "2e", 0.4526, 0.25, 0.2891], ["Se", "2e", 0.6913, 0.25, 0.0139]], "relaxed_in": "r²SCAN+rVV10", "before_relaxation": {"source": "a measured one from the Crystallography Open Database", "space_group": "P2_1/m", "cell": {"a": 8.154, "b": 3.881, "c": 10.622, "beta": 97.43}, "sites": [["Tl", "2e", 0.0645, 0.25, 0.1581], ["Tl", "2e", 0.7497, 0.25, 0.5029], ["Hf", "2e", 0.4096, 0.25, 0.8342], ["Se", "2e", 0.1304, 0.25, 0.6904], ["Se", "2e", 0.4527, 0.25, 0.2892], ["Se", "2e", 0.6908, 0.25, 0.0135]]}}, "notes_on_the_results": {"notes": ["Through its 6 Se, Tl1 shares edges with 7 Tl and 5 Hf, and corners with 3 Tl (Tl–Se–Tl 158 to 167°) and 3 Hf. Through its 6 Se, Tl2 shares edges with 9 Tl and 3 Hf, and corners with 3 Tl (Tl–Se–Tl 158 to 167°) and 3 Hf. Through its 6 Se, Hf shares edges with 8 Tl and 4 Hf, and corners with 6 Tl.", "The relaxed crystal is itself among the listed phases, one from the Materials Project, and the Materials Project or the COD lists a sample in its space group.", "No moments survive from a start with parallel spins.", "The band gap is indirect, from the zone-boundary point k = (0.5, 0, −0.5) to a point near k = (0.25, 0, 0.3). At their nearest, the two edges' k-points lie 0.24 Å⁻¹ apart. The least direct gap lies at the zone-boundary point k = (0.5, 0, −0.5). Here k is in the reciprocal axes of the conventional cell."]}, "run_times": {"relaxation_and_ground_state": ["Our DFT code, r²SCAN+rVV10 single point, 2 runs (12 atoms): 16 s (40 k-points) and 20 s (30 k-points, spin-polarised) on 4 vCPUs (AMD EPYC).", "Our DFT code, r²SCAN+rVV10 relaxation, 2 runs (12 atoms): 11 s (120 k-points, 2 steps) and 12 s (30 k-points, 8 steps) on 16 vCPUs (AMD EPYC).", "Our DFT code, r²SCAN+rVV10 single point with band energies, 2 runs (12 atoms, 72 k-points): 12 s (bands at 28 k-points) and 18 s (bands at 137 k-points) on 16 vCPUs (AMD EPYC).", "Our DFT code, r²SCAN+rVV10+SOC single point with band energies, 2 runs (12 atoms, 40 k-points): 20 s (with a search for the band edges over many further k-points) and 22 s (bands at 13 k-points) on 16 vCPUs (AMD EPYC).", "Together these used 28 vCPU-minutes."]}}